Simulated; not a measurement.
{"formula": "CaPd(PO4)2", "space_group": "P-3", "property": "electric field gradients and quadrupole couplings", "method": {"name": "r²SCAN", "program": "dft", "known_error": "In our tests on 74 crystals, 83 quadrupole couplings of various elements lay typically 10% from the measured ones, and within 25% four times in five, though small ones can be far off."}, "notes": ["The gradients are for atoms at rest. Vzz is the tensor's principal value of largest size. A coupling is the size of eQVzz/h, for the isotope's tabulated quadrupole moment Q (Stone, IAEA, INDC(NDS)-0833, 2021). A site's number counts its element's sites in the structure's order.", "The remaining notes are on the crystal's structure and ground state.", "In our tests on compounds of Rh, Ir, Pd, Pt or Au with oxygen or a halogen, the gap in r²SCAN was typically 30 to 50% narrower than HSE06's, which may itself be too wide."], "structure": {"cell": {"a": 4.72, "c": 7.123}, "sites": [["Ca", "1a", 0, 0, 0], ["Pd", "1b", 0, 0, 0.5], ["P", "2d", "1/3", "2/3", 0.2569], ["O", "2d", "1/3", "2/3", 0.045], ["O", "6g", 0.0369, 0.3376, 0.3212]], "relaxed_in": "r²SCAN", "starting_structure": "a calculated one from the Alexandria database"}, "values": {"sites": {"Ca": {"Vzz_1e21_V_per_m2": 0.63, "asymmetry": 0.0, "isotope": "43Ca", "quadrupole_coupling_size_MHz": 0.624, "highest_NQR_line_MHz": 0.134}, "Pd": {"Vzz_1e21_V_per_m2": null}, "P": {"Vzz_1e21_V_per_m2": -2.56, "asymmetry": 0.0}, "O1": {"Vzz_1e21_V_per_m2": 6.58, "asymmetry": 0.0, "Vzz_axis": "along c (towards a neighbouring P)", "isotope": "17O", "quadrupole_coupling_size_MHz": 4.08, "highest_NQR_line_MHz": 1.22}, "O2": {"Vzz_1e21_V_per_m2": 12.5, "asymmetry": 0.58, "Vzz_axis": "at 30° to its shortest bond (to P)", "isotope": "17O", "quadrupole_coupling_size_MHz": 7.73, "highest_NQR_line_MHz": 2.19}}}, "ground_state": {"method": "r²SCAN", "program": "dft", "energy_above_hull_meV_per_atom": 61, "magnetic_order": "none"}, "notes_on_the_results": {"notes": ["In 10²¹ V/m², Vzz comes out as −1.18 (asymmetry 0.00) at Pd. That isn't given as a value, since it's what is left of large parts that cancel, on which our codes have disagreed.", "By Löwdin's projections, O1's p orbital along the axis of Vzz holds 1.57 electrons, and the two across it 1.74 each on average; O2's p orbital along the axis of Vzz holds 1.47 electrons, and the two across it 1.77 each on average. These counts move charge from anions to cations, so they compare only between sites with like neighbours, and to about 0.03 electron. In our tests such counts followed large changes of a gradient, but not always those of about 10%."]}, "run_times": {"this_property": ["r²SCAN single point with electric field gradients (12 atoms, 384 k-points): 11 s on 4 vCPUs (AMD EPYC).", "r²SCAN single point (12 atoms, 384 k-points): 16 s on 4 vCPUs (AMD EPYC).", "Together these used 1.8 vCPU-minutes."]}}